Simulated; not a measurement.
{"series": "Ions by the loss of H from MHF3, in the gas", "what_changes": "the central atom, M", "about": "These values are gathered from the members' own records, and the series may have further members that aren't given here. A pair of members is compared in the methods that have both. The methods disagree on it if two put it in opposite orders, each by more than any stated margin, and it's otherwise too close to tell if one is within that margin. Signs are counted likewise. A percentage is null where the mean size is within the margin. Agreement between methods doesn't show that they're right.", "quantities": [{"quantity": "the threshold at 0 K of dissociative attachment, with the electron on what is lost, in eV", "methods_and_checks": ["A threshold is the least energy that an electron has to bring for the parts at rest, with no barrier or resonance calculated, and a negative one means that the step gives out energy. Single points in PySCF, in a triple-zeta basis with diffuse functions (quadruple zeta for CCSD(T)), on ωB97X-D3(BJ) structures, with a shared spin–orbit shift and, unless the value is vertical, zero-point energy. A member may never have been made. Each ion has the lowest form that any start reached. Other isomers weren't searched for, and may lie lower. Thresholds of attachment aren't checked against measurements."], "members": [{"member": "e⁻ + TiHF3 → TiF3 + H⁻", "ωB97M-V": 1.55, "PBE0-D3(BJ)": 1.68, "r²SCAN-D4": 1.84, "B2GP-PLYP-D3(BJ)": 1.8, "CCSD(T)": 1.69}, {"member": "e⁻ + ZrHF3 → ZrF3 + H⁻", "ωB97M-V": 2.39, "PBE0-D3(BJ)": 2.42, "r²SCAN-D4": 2.36, "B2GP-PLYP-D3(BJ)": 2.55, "CCSD(T)": 2.43}, {"member": "e⁻ + HfHF3 → HfF3 + H⁻", "ωB97M-V": 2.69, "PBE0-D3(BJ)": 2.68, "r²SCAN-D4": 2.61, "B2GP-PLYP-D3(BJ)": 2.81, "CCSD(T)": 2.68}, {"member": "e⁻ + TaHF3 → TaF3 + H⁻", "ωB97M-V": 1.8, "PBE0-D3(BJ)": 2.05, "r²SCAN-D4": 2.08, "B2GP-PLYP-D3(BJ)": 2.01, "CCSD(T)": 1.79}, {"member": "e⁻ + MoHF3 → MoF3 + H⁻", "ωB97M-V": 1.67, "PBE0-D3(BJ)": 1.78, "r²SCAN-D4": 1.85, "B2GP-PLYP-D3(BJ)": 1.87, "CCSD(T)": 1.71}, {"member": "e⁻ + WHF3 → WF3 + H⁻", "note": "The doublet of WF3 lies too close to its quartet to be sure of its spin.", "ωB97M-V": 2.14, "PBE0-D3(BJ)": 2.16, "r²SCAN-D4": 2.18, "B2GP-PLYP-D3(BJ)": 2.3, "CCSD(T)": 2.11}, {"member": "e⁻ + RuHF3 → RuF3 + H⁻", "note": "The methods disagree on the spin of RuHF3: the triplet is lower in PBE0-D3(BJ) and r²SCAN-D4, by up to 0.10 eV. The relaxed RuHF3 is taken as the singlet in every method.", "ωB97M-V": 1.55, "PBE0-D3(BJ)": 1.55, "r²SCAN-D4": 1.61, "B2GP-PLYP-D3(BJ)": 1.72, "CCSD(T)": 1.6}, {"member": "e⁻ + IrHF3 → IrF3 + H⁻", "ωB97M-V": 1.69, "PBE0-D3(BJ)": 1.86, "r²SCAN-D4": 1.87, "B2GP-PLYP-D3(BJ)": 1.94, "CCSD(T)": 1.77}, {"member": "e⁻ + CHF3 → CF3 + H⁻", "ωB97M-V": 3.77, "PBE0-D3(BJ)": 3.74, "r²SCAN-D4": 3.58, "B2GP-PLYP-D3(BJ)": 3.91, "CCSD(T)": 3.82}, {"member": "e⁻ + SiHF3 → SiF3 + H⁻", "ωB97M-V": 3.52, "PBE0-D3(BJ)": 3.46, "r²SCAN-D4": 3.36, "B2GP-PLYP-D3(BJ)": 3.67, "CCSD(T)": 3.57}, {"member": "e⁻ + GeHF3 → GeF3 + H⁻", "ωB97M-V": 2.8, "PBE0-D3(BJ)": 2.89, "r²SCAN-D4": 2.78, "B2GP-PLYP-D3(BJ)": 3.07, "CCSD(T)": 3.0}], "agreement": {"margin": 0.05, "all methods": {"on_each_member's_sign": {"agree": 11, "disagree": 0}, "on_each_pair's_order": {"agree": 50, "disagree": 0, "too_close_to_tell": 5}}, "PBE0-D3(BJ) against ωB97M-V": {"on_each_member's_sign": {"agree": 11, "disagree": 0}, "on_each_pair's_order": {"agree": 53, "disagree": 0, "too_close_to_tell": 2}, "mean_difference": 0.0636, "mean_absolute_difference_as_percent_of_the_mean_size": 3.5, "mean_absolute_difference_in_changes_between_members_as_percent_of_their_mean_size": 12.3}, "r²SCAN-D4 against ωB97M-V": {"on_each_member's_sign": {"agree": 11, "disagree": 0}, "on_each_pair's_order": {"agree": 51, "disagree": 0, "too_close_to_tell": 4}, "mean_difference": 0.05, "mean_absolute_difference_as_percent_of_the_mean_size": 5.9, "mean_absolute_difference_in_changes_between_members_as_percent_of_their_mean_size": 21.8}, "B2GP-PLYP-D3(BJ) against ωB97M-V": {"on_each_member's_sign": {"agree": 11, "disagree": 0}, "on_each_pair's_order": {"agree": 53, "disagree": 0, "too_close_to_tell": 2}, "mean_difference": 0.189, "mean_absolute_difference_as_percent_of_the_mean_size": 8.1, "mean_absolute_difference_in_changes_between_members_as_percent_of_their_mean_size": 6.5}, "CCSD(T) against ωB97M-V": {"on_each_member's_sign": {"agree": 11, "disagree": 0}, "on_each_pair's_order": {"agree": 51, "disagree": 0, "too_close_to_tell": 4}, "mean_difference": 0.0545, "mean_absolute_difference_as_percent_of_the_mean_size": 2.7, "mean_absolute_difference_in_changes_between_members_as_percent_of_their_mean_size": 8.2}}}, {"quantity": "the threshold at 0 K of dissociative ionisation, in eV", "methods_and_checks": ["A threshold is the least energy that an electron has to bring for the parts at rest, with no barrier or resonance calculated, and a negative one means that the step gives out energy. Single points in PySCF, in a triple-zeta basis with diffuse functions (quadruple zeta for CCSD(T)), on ωB97X-D3(BJ) structures, with a shared spin–orbit shift and, unless the value is vertical, zero-point energy. A member may never have been made. Each ion has the lowest form that any start reached. Other isomers weren't searched for, and may lie lower. The check that follows covers only the members that are marked as within it. On 16 measured thresholds of dissociative ionisation (of halomethanes, three hydrides and three carbonyls), ωB97M-V is off by a mean of 0.25 eV (2.1%), which passes the limit of 3% that was set beforehand, as do its trends."], "members": [{"member": "e⁻ + TiHF3 → TiF3⁺ + H + 2 e⁻", "ωB97M-V": 11.78, "PBE0-D3(BJ)": 11.63, "r²SCAN-D4": 11.57, "B2GP-PLYP-D3(BJ)": 11.66, "CCSD(T)": 11.82}, {"member": "e⁻ + ZrHF3 → ZrF3⁺ + H + 2 e⁻", "ωB97M-V": 11.04, "PBE0-D3(BJ)": 10.92, "r²SCAN-D4": 10.9, "B2GP-PLYP-D3(BJ)": 11.0, "CCSD(T)": 11.09}, {"member": "e⁻ + HfHF3 → HfF3⁺ + H + 2 e⁻", "ωB97M-V": 11.44, "PBE0-D3(BJ)": 11.31, "r²SCAN-D4": 11.34, "B2GP-PLYP-D3(BJ)": 11.38, "CCSD(T)": 11.44}, {"member": "e⁻ + TaHF3 → TaF3⁺ + H + 2 e⁻", "ωB97M-V": 10.85, "PBE0-D3(BJ)": 10.73, "r²SCAN-D4": 10.73, "B2GP-PLYP-D3(BJ)": 10.71, "CCSD(T)": 10.78}, {"member": "e⁻ + MoHF3 → MoF3⁺ + H + 2 e⁻", "ωB97M-V": 11.97, "PBE0-D3(BJ)": 11.89, "r²SCAN-D4": 11.84, "B2GP-PLYP-D3(BJ)": 11.88, "CCSD(T)": 11.99}, {"member": "e⁻ + WHF3 → WF3⁺ + H + 2 e⁻", "note": "The methods disagree on the spin of WF3⁺: the triplet is lower in PBE0-D3(BJ) and B2GP-PLYP-D3(BJ), by up to 0.09 eV. The relaxed WF3⁺ is taken as the singlet in every method. In ωB97M-V, WF3⁺ is a mixture of spins (⟨S²⟩ is 0.47, against 0.00 for a pure singlet), and no energy is corrected for that.", "ωB97M-V": 11.28, "PBE0-D3(BJ)": 11.27, "r²SCAN-D4": 11.13, "B2GP-PLYP-D3(BJ)": 11.23, "CCSD(T)": 11.34}, {"member": "e⁻ + RuHF3 → RuF3⁺ + H + 2 e⁻", "note": "The methods disagree on the spin of RuHF3: the triplet is lower in PBE0-D3(BJ) and r²SCAN-D4, by up to 0.10 eV. The relaxed RuHF3 is taken as the singlet in every method. The methods disagree on the spin of RuF3⁺: the quintet is lower in PBE0-D3(BJ) and r²SCAN-D4, by up to 0.10 eV. The relaxed RuF3⁺ is taken as the triplet in every method.", "ωB97M-V": 13.03, "PBE0-D3(BJ)": 12.74, "r²SCAN-D4": 12.63, "B2GP-PLYP-D3(BJ)": 12.82, "CCSD(T)": 13.01}, {"member": "e⁻ + IrHF3 → IrF3⁺ + H + 2 e⁻", "note": "The methods disagree on the spin of IrF3⁺: the quartet is lower in PBE0-D3(BJ) and r²SCAN-D4, by up to 0.18 eV. The relaxed IrF3⁺ is taken as the doublet in every method. The spin–orbit shift, which is only rough for a transition metal's ions, is 0.36 eV for this value.", "ωB97M-V": 13.29, "PBE0-D3(BJ)": 13.18, "r²SCAN-D4": 13.18, "B2GP-PLYP-D3(BJ)": 13.19, "CCSD(T)": 13.32}, {"member": "e⁻ + CHF3 → CF3⁺ + H + 2 e⁻", "note": "It's within the check.", "ωB97M-V": 13.44, "PBE0-D3(BJ)": 13.4, "r²SCAN-D4": 13.38, "B2GP-PLYP-D3(BJ)": 13.49, "CCSD(T)": 13.58}, {"member": "e⁻ + SiHF3 → SiF3⁺ + H + 2 e⁻", "ωB97M-V": 13.29, "PBE0-D3(BJ)": 13.28, "r²SCAN-D4": 13.29, "B2GP-PLYP-D3(BJ)": 13.28, "CCSD(T)": 13.37}, {"member": "e⁻ + GeHF3 → GeF3⁺ + H + 2 e⁻", "ωB97M-V": 13.69, "PBE0-D3(BJ)": 13.62, "r²SCAN-D4": 13.66, "B2GP-PLYP-D3(BJ)": 13.66, "CCSD(T)": 13.75}], "agreement": {"margin": 0.05, "all methods": {"on_each_member's_sign": {"agree": 11, "disagree": 0}, "on_each_pair's_order": {"agree": 53, "disagree": 0, "too_close_to_tell": 2}}, "PBE0-D3(BJ) against ωB97M-V": {"on_each_member's_sign": {"agree": 11, "disagree": 0}, "on_each_pair's_order": {"agree": 53, "disagree": 0, "too_close_to_tell": 2}, "mean_difference": -0.103, "mean_absolute_difference_as_percent_of_the_mean_size": 0.8, "mean_absolute_difference_in_changes_between_members_as_percent_of_their_mean_size": 6.8}, "r²SCAN-D4 against ωB97M-V": {"on_each_member's_sign": {"agree": 11, "disagree": 0}, "on_each_pair's_order": {"agree": 54, "disagree": 0, "too_close_to_tell": 1}, "mean_difference": -0.132, "mean_absolute_difference_as_percent_of_the_mean_size": 1.1, "mean_absolute_difference_in_changes_between_members_as_percent_of_their_mean_size": 8.9}, "B2GP-PLYP-D3(BJ) against ωB97M-V": {"on_each_member's_sign": {"agree": 11, "disagree": 0}, "on_each_pair's_order": {"agree": 54, "disagree": 0, "too_close_to_tell": 1}, "mean_difference": -0.0727, "mean_absolute_difference_as_percent_of_the_mean_size": 0.7, "mean_absolute_difference_in_changes_between_members_as_percent_of_their_mean_size": 6.5}, "CCSD(T) against ωB97M-V": {"on_each_member's_sign": {"agree": 11, "disagree": 0}, "on_each_pair's_order": {"agree": 54, "disagree": 0, "too_close_to_tell": 1}, "mean_difference": 0.0355, "mean_absolute_difference_as_percent_of_the_mean_size": 0.4, "mean_absolute_difference_in_changes_between_members_as_percent_of_their_mean_size": 5.0}}}, {"quantity": "the threshold at 0 K of dissociative attachment, with the electron on what remains, in eV", "methods_and_checks": ["A threshold is the least energy that an electron has to bring for the parts at rest, with no barrier or resonance calculated, and a negative one means that the step gives out energy. Single points in PySCF, in a triple-zeta basis with diffuse functions (quadruple zeta for CCSD(T)), on ωB97X-D3(BJ) structures, with a shared spin–orbit shift and, unless the value is vertical, zero-point energy. A member may never have been made. Each ion has the lowest form that any start reached. Other isomers weren't searched for, and may lie lower. Thresholds of attachment aren't checked against measurements."], "members": [{"member": "e⁻ + TiHF3 → TiF3⁻ + H", "note": "In the reference determinant of CCSD(T), TiF3⁻ is a mixture of spins (⟨S²⟩ is 0.57, against 0.00 for a pure singlet), which makes CCSD(T) less sure.", "ωB97M-V": 1.25, "PBE0-D3(BJ)": 1.37, "r²SCAN-D4": 1.66, "B2GP-PLYP-D3(BJ)": 1.39, "CCSD(T)": 1.43}, {"member": "e⁻ + ZrHF3 → ZrF3⁻ + H", "ωB97M-V": 2.15, "PBE0-D3(BJ)": 2.11, "r²SCAN-D4": 2.22, "B2GP-PLYP-D3(BJ)": 2.04, "CCSD(T)": 2.03}, {"member": "e⁻ + HfHF3 → HfF3⁻ + H", "ωB97M-V": 2.21, "PBE0-D3(BJ)": 2.14, "r²SCAN-D4": 2.27, "B2GP-PLYP-D3(BJ)": 2.09, "CCSD(T)": 2.08}, {"member": "e⁻ + TaHF3 → TaF3⁻ + H", "ωB97M-V": 1.87, "PBE0-D3(BJ)": 1.88, "r²SCAN-D4": 2.0, "B2GP-PLYP-D3(BJ)": 1.79, "CCSD(T)": 1.75}, {"member": "e⁻ + MoHF3 → MoF3⁻ + H", "note": "The triplet of MoF3⁻ lies too close to its quintet to be sure of its spin.", "ωB97M-V": 1.24, "PBE0-D3(BJ)": 1.16, "r²SCAN-D4": 1.36, "B2GP-PLYP-D3(BJ)": 1.16, "CCSD(T)": 1.16}, {"member": "e⁻ + WHF3 → WF3⁻ + H", "ωB97M-V": 1.65, "PBE0-D3(BJ)": 1.66, "r²SCAN-D4": 1.75, "B2GP-PLYP-D3(BJ)": 1.55, "CCSD(T)": 1.52}, {"member": "e⁻ + RuHF3 → RuF3⁻ + H", "note": "The methods disagree on the spin of RuHF3: the triplet is lower in PBE0-D3(BJ) and r²SCAN-D4, by up to 0.10 eV. The relaxed RuHF3 is taken as the singlet in every method.", "ωB97M-V": -0.68, "PBE0-D3(BJ)": -0.65, "r²SCAN-D4": -0.37, "B2GP-PLYP-D3(BJ)": -0.79, "CCSD(T)": -0.8}, {"member": "e⁻ + IrHF3 → IrF3⁻ + H", "note": "The doublet of IrF3⁻ lies too close to its quartet to be sure of its spin.", "ωB97M-V": -0.49, "PBE0-D3(BJ)": -0.39, "r²SCAN-D4": -0.23, "B2GP-PLYP-D3(BJ)": -0.5, "CCSD(T)": -0.52}, {"member": "e⁻ + CHF3 → CF3⁻ + H", "ωB97M-V": 2.69, "PBE0-D3(BJ)": 2.82, "r²SCAN-D4": 2.76, "B2GP-PLYP-D3(BJ)": 2.77, "CCSD(T)": 2.77}, {"member": "e⁻ + SiHF3 → SiF3⁻ + H", "ωB97M-V": 1.74, "PBE0-D3(BJ)": 1.75, "r²SCAN-D4": 1.88, "B2GP-PLYP-D3(BJ)": 1.87, "CCSD(T)": 1.91}, {"member": "e⁻ + GeHF3 → GeF3⁻ + H", "ωB97M-V": -0.24, "PBE0-D3(BJ)": -0.19, "r²SCAN-D4": -0.15, "B2GP-PLYP-D3(BJ)": -0.15, "CCSD(T)": -0.04}], "agreement": {"margin": 0.05, "all methods": {"on_each_member's_sign": {"agree": 10, "disagree": 0, "too_close_to_tell": 1}, "on_each_pair's_order": {"agree": 52, "disagree": 1, "too_close_to_tell": 2}}, "PBE0-D3(BJ) against ωB97M-V": {"on_each_member's_sign": {"agree": 11, "disagree": 0}, "on_each_pair's_order": {"agree": 53, "disagree": 0, "too_close_to_tell": 2}, "mean_difference": 0.0245, "mean_absolute_difference_as_percent_of_the_mean_size": 4.0, "mean_absolute_difference_in_changes_between_members_as_percent_of_their_mean_size": 6.4}, "r²SCAN-D4 against ωB97M-V": {"on_each_member's_sign": {"agree": 11, "disagree": 0}, "on_each_pair's_order": {"agree": 53, "disagree": 0, "too_close_to_tell": 2}, "mean_difference": 0.16, "mean_absolute_difference_as_percent_of_the_mean_size": 10.9, "mean_absolute_difference_in_changes_between_members_as_percent_of_their_mean_size": 9.3}, "B2GP-PLYP-D3(BJ) against ωB97M-V": {"on_each_member's_sign": {"agree": 11, "disagree": 0}, "on_each_pair's_order": {"agree": 52, "disagree": 1, "too_close_to_tell": 2}, "mean_difference": -0.0155, "mean_absolute_difference_as_percent_of_the_mean_size": 6.5, "mean_absolute_difference_in_changes_between_members_as_percent_of_their_mean_size": 9.0}, "CCSD(T) against ωB97M-V": {"on_each_member's_sign": {"agree": 10, "disagree": 0, "too_close_to_tell": 1}, "on_each_pair's_order": {"agree": 52, "disagree": 1, "too_close_to_tell": 2}, "mean_difference": -0.00909, "mean_absolute_difference_as_percent_of_the_mean_size": 8.4, "mean_absolute_difference_in_changes_between_members_as_percent_of_their_mean_size": 11.6}}}]}